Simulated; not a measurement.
{"formula": "SrGeP", "space_group": "P4/nmm", "property": "optical response and colour of a metal", "method": {"name": "r²SCAN+rVV10", "program": "dft", "known_error": "In our tests on 21 metals, its reflectance near 633 nm missed the measured one by 4 percentage points in the median, but by 19 to 28 in copper, TiN and AuAl₂, and in an earlier test by 38 in VN."}, "notes": ["The spectrum is that of independent particles, without local fields or spin–orbit coupling. The free electrons' damping isn't calculated, but taken as 0.1 eV. The transitions between bands are smeared by 0.1 eV, and their lifetimes, which would smooth peaks and dips, are left out.", "A reflectance is a flat surface's at normal incidence, and the colour is that of its mirror reflection in daylight. They and ε are means over polarisations. The film is free-standing and has that mean ε, and the sunlight is AM1.5G. The sphere is far smaller than the wavelength, and a value for a range is a mean over photon energy.", "The lowest plasmon is taken as the first energy at which ε₁ rises through zero with an ε₂ under 2, or under 5 if that zero is sharp. The strongest peak of energy loss can lie far higher."], "structure": {"origin_choice": 2, "cell": {"a": 4.293, "c": 8.438}, "sites": [["Sr", "2c", 0.25, 0.25, 0.1846], ["Ge", "2c", 0.25, 0.25, 0.5548], ["P", "2c", 0.25, 0.25, 0.8198]], "relaxed_in": "r²SCAN+rVV10", "starting_structure": "a calculated one from the Alexandria database"}, "values": {"unscreened_plasma_energy_of_free_electrons_eV": 4.07, "least_unscreened_plasma_energy_over_polarisations_eV": 2.58, "polarisation_of_plasmon_and_onset": "across c", "lowest_plasmon_eV": 1.44, "interband_onset_eV": null, "width_of_clear_window_above_plasmon_eV": 0.08, "reflectance_percent": {"450 nm": 33, "550 nm": 40, "633 nm": 35, "650 nm": 33}, "permittivity_at_633_nm": {"ε1": 8.4, "ε2": 10}, "interband_ε2": {"0.5 eV": 0.8, "0.75 eV": 0.27, "1 eV": 1.2, "1.25 eV": 1.5, "1.5 eV": 2.3, "2 eV": 10, "3 eV": 5.5, "5 eV": 7.9}, "colour_CIELAB": {"L*": 69, "a*": -9, "b*": 7, "C*": 12}, "sunlight_absorbed_by_an_opaque_piece_percent": 56, "daylight_through_a_10_nm_film_percent": 36, "width_of_hyperbolic_range_eV": 0.7, "absorption_of_a_small_sphere_in_water_um2_per_um3": {"400 to 700 nm": 20, "700 to 1350 nm": 14}, "mean_interband_ε2_from_800_to_2500_nm": 1.1}, "ground_state": {"method": "r²SCAN+rVV10", "program": "dft", "energy_above_hull_meV_per_atom": 99, "magnetic_order": "none"}, "notes_on_the_results": {"notes": ["The free electrons' plasma energy is 4.07 eV (4.6 across c and 2.6 along c). The plasmon is given for light polarised across c, where the crystal conducts best. With the transitions between bands, the lowest plasmon lies at 1.44 eV, where that polarisation's ε₁ rises through zero and ε₂, with the free electrons' part, is 1.2. By axis, the lowest plasmons are: 1.44 eV across c and 0.64 eV along c.", "Up to 8 eV, the mean ε₂ of the transitions between bands has local peaks of 12 at 2.3 eV and 8.7 at 5.8 eV. For light polarised across c, the ε₂ of the transitions between bands is already over 1 at 0.3 eV, the lowest energy that is looked at, so no onset is given. But it falls under 1 higher up. Counting only energies below 5 eV, it stays there longest from 0.52 eV, and that stretch ends at 1.51 eV. It stays under 1 from the plasmon up to 1.51 eV, which is a clear window of 0.08 eV, less than the transitions are smeared by.", "At 633 nm, by axis, ε is 5.3 + 6.8i across c and 15 + 16i along c. Depending on the polarisation, it reflects 29% across c and 46% along c, a contrast of 17 points.", "Between 0.5 and 5 eV, a small sphere of it in water absorbs with its most prominent peak at 1.30 eV, where its cross-section for each volume is 78 μm² per μm³ and ε is −3.4 + 1.2i for the polarisation that absorbs most. The sphere's plasmon needs ε₁ near −3.5 and a small ε₂.", "From 0.69 eV to 1.39 eV the crystal is hyperbolic: ε₁ is negative for one polarisation and positive for another, and in both larger in size than ε₂. The loss matters least at 0.84 eV, where ε is −23 + 3.8i across c and 8.7 + 1.9i along c. Its lower end is set by the positive ε₁, and just beyond it ε is 2.1 + 2.2i along c. Its upper end is set by the negative ε₁, and just beyond it ε is −0.90 + 1.1i across c."]}, "run_times": {"this_property": ["r²SCAN+rVV10 single point with independent-particle optics (6 atoms, 384 k-points, 192-point k-mesh for the optics, 84 bands, k·p interpolation between the k-points): 35 s on 4 vCPUs (Intel Xeon)."]}}